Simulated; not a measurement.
{"formula": "SnO", "space_group": "Pmn2_1", "property": "point defect", "of": {"defect": "interstitial Sn"}, "method": {"name": "r²SCAN+rVV10 supercell at one k-point, searched from several starting structures in PBEsol, relaxed in VASP, given its energies by single points in our DFT code, corrected for its size, and set against HSE06's band edges", "program": "VASP 6.6.1 for the supercells' structures, with our DFT code for their energies, our DFT code for the band edges and the permittivity, and pydefect 0.10.1 for the correction", "known_error": "This sort of defect wasn't checked systematically, but donors' levels deeper than 0.1 eV were 0.4 eV from measured ones on average, and anion vacancies' 0.6 eV; formation energies were 0.5 eV off for Schottky and Frenkel pairs, nearly all in halides, and a like calculation of neutral oxygen vacancies was 0.8 eV off. All those tests but the oxygen vacancies' had VASP's energies for the supercells, and not our DFT code's. The cells weren't relaxed again in our DFT code, which would usually change the energies only slightly. A capture's relaxation and emission peak are more sensitive to that."}, "notes": ["Charges from +4 to 0 were calculated, in a supercell of 48 atoms whose images lie 9.9 Å apart. There, at one mean-value k-point, away from Γ, VASP relaxed 23 defect structures with PBEsol, and then, with r²SCAN+rVV10, the best at each charge that the defect held. A relaxation stops, often at its first step in the second functional, once it is predicted to gain under 4 meV more in the first or 8 meV in the second, and that gain is counted. One that runs out of steps may have up to 50 meV left. The size correction (after Kumagai and Oba) uses a static permittivity of 9.5 to 13.9 by axis.", "The remaining notes are on the crystal's structure and ground state.", "A real form can lie above another if it is made at high pressure or temperature. DFT can also misrank two forms, as r²SCAN puts rutile above anatase, and hcp Co above bcc.", "The gap in r²SCAN+rVV10 is typically 20 to 30% too narrow, by our tests."], "caution": "Some of these results are doubtful; see the notes after them.", "structure": {"cell": {"a": 3.303, "b": 5.757, "c": 4.001}, "sites": [["Sn", "2a", 0, 0.2295, 0], ["O", "2a", 0, 0.8936, 0.2156]], "relaxed_in": "r²SCAN+rVV10", "starting_structure": "a calculated one from the Materials Project"}, "values": {"host_band_gap_eV": 2.08, "stable_charges": [2, 1, 0], "further_charges_may_be_stable": true, "transition_levels": [{"charges": "+2/+1", "above_valence_band_eV": 1.1, "below_conduction_band_eV": 0.98}, {"charges": "+1/0", "above_valence_band_eV": null, "below_conduction_band_eV": null}], "formation_energy_with_fermi_level_at_valence_band_top_eV": {"+3": 0.49, "+2": 0.1, "+1": 1.2, "0": null}, "formation_energy_with_fermi_level_in_mid_gap_eV": 2.18, "growth_for_these_energies": {"favours_the_defect": "most", "chemical_potentials_from_elements_at_0_K_eV": {"Sn": 0.0}, "in_equilibrium_with": ["the phases into which the crystal would decompose, in its place", "elemental Sn"]}, "unpaired_electrons": {"+2": 0, "+1": 1, "0": 0}, "capture_of_a_carrier": {"charge_before": 1, "captures": "hole", "zero_phonon_line_eV": 1.1, "relaxation_energy_eV": 0.2, "mean_phonon_energy_meV": 39, "huang_rhys_factor": null, "classical_barrier_to_nonradiative_capture_eV": null, "emission_peak_if_radiative_eV": 0.89, "emission_width_at_300_K_eV": 0.26}}, "ground_state": {"method": "r²SCAN+rVV10", "program": "our DFT code", "energy_above_hull_meV_per_atom": 130, "magnetic_order": "none"}, "notes_on_the_results": {"notes": ["Aligned by the mean electrostatic potential, HSE06's valence-band top lies 0.27 eV below r²SCAN+rVV10's, and its conduction-band bottom 0.16 eV above r²SCAN+rVV10's, whose gap is 1.65 eV with the supercell's settings. These values leave out spin–orbit coupling, which narrows the ground state's gap by 0.08 eV. Unless it is said below, a deep level stays put while those edges move, so its depth changes by that edge's shift.", "The formation energies and levels are from single points in our DFT code with r²SCAN+rVV10, at the same k-point, on the structures that VASP relaxed: the perfect cell's and the defect's at charges of +4, +3, +2, +1 and 0. The elements' energies are our DFT code's too, as the chemical potentials are. The structures, the spins, the orbitals that decide which states count and the relaxation that follows a capture are VASP's. So are r²SCAN's own gap and band edges above.", "At a charge of +2, it has 3 O at 2.10 to 2.15 Å, and one Sn atom has moved 1.3 Å away from it. At a charge of +1, with one unpaired electron and 41% of the atoms' spin on three Sn, it has 3 O at 2.16 to 2.19 Å, and 2 Sn atoms have moved 1.0 to 1.2 Å away from it. At a charge of 0, it has 3 O at 2.22 to 2.25 Å, and 2 Sn atoms have moved 1.0 to 1.2 Å away from it.", "These energies put the crystal 130 meV per atom above its competing phases of other formulas, so it is taken as level with them, which narrows the chemical potentials' range or fixes them.", "At a charge of +1 the defect can capture a hole from the valence-band top, which frees 1.10 eV. The atoms then move, and give 0.20 eV to phonons, so the emission peaks at 0.89 eV. Of that relaxation, 0.08 eV is the correction for the cell's size, mostly for the ions' polarisation beyond it. The motion and its forces are only those within the cell. By the forces that set off that motion, the phonons' mean energy is 39 meV. That makes the band 0.21 eV wide at half its height in the cold, and 0.26 eV at 300 K. The classical barrier to capture and the Huang–Rhys factor are too sensitive to the small forces that were left on the initial structure to be given. Any error in HSE06's gap passes into these energies. Stiff modes rule the phonons' mean energy, and far softer ones may rule the atoms' motion, so a Huang–Rhys factor made from that energy couldn't be trusted. In our tests in GaN, this method's emission peaks were 0.15 to 0.9 eV too low.", "At a charge of +4 and 0 at least one starting structure didn't settle, or rearranged the whole cell, and is left out. No run was made at a negative charge, since the search stops where PBEsol shows no level of the defect's own for more electrons, so such a state isn't ruled out.", "These numbers aren't settled, and are only for information. With the Fermi level at the valence-band top, the formation energy came out at 1.07 eV at a charge of +4 and 2.60 eV at 0. Counted from the valence-band top, the runs put the level (+1/0) at 1.40 eV.", "O₂ is taken as no richer than at 1000 K and 1 bar, and all else is at 0 K. No growth is in equilibrium with so unstable a crystal. Its own atoms' chemical potentials are on average 0.13 eV higher than those that are used, and one element's may be many times that, which would shift the formation energies, but not the levels.", "The energy at a charge of 0 and the levels beside it aren't settled, since they turn on whether one of its orbitals shifts with a band edge from r²SCAN to HSE06. At a charge of +3, where it isn't stable, the last carriers may be the band's own, which only so small a cell holds near the defect. The size correction reaches 2.0 eV, so the energy at a charge of +3 is less sure. Each charge's spin was chosen at a k-point that splits degenerate levels, and in PBEsol unless another came close there, so a higher one may be the true one. Only the nearest neighbours are listed, so longer bonds may be left out.", "The remaining notes are on the crystal's structure and ground state.", "Another structure of this formula, a measured one (COD 1100021) in space group P4/nmm, lies 91 meV per atom below the crystal."]}, "run_times": {"this_property": ["Our DFT code, r²SCAN single point, 2 runs (4 atoms): 3 s (120 k-points) and 7 s (490 k-points) on 4 vCPUs (Intel Xeon 6975P-C).", "Our DFT code, r²SCAN single point with band energies, 3 runs (4 atoms, 120 k-points): from 3 s (bands at 20 k-points) to 8 s (bands at 151 k-points) on 4 vCPUs, summing to 15 s.", "Our DFT code, HSE06 single point with band energies (4 atoms, 120 k-points, bands at 5 k-points): 32 s on 16 vCPUs (AMD EPYC).", "Our DFT code, r²SCAN single point with band energies (4 atoms, 315 k-points, bands at 4 k-points): 5 s on 4 vCPUs (AMD EPYC).", "Our DFT code, r²SCAN DFPT Γ-point phonons, permittivity and Born charges with their ground state (4 atoms, 180 k-points, further k-points of its own for the field's response): 30 s on 4 vCPUs (Intel Xeon 6975P-C).", "pydefect, finite-size charge corrections, 22 runs: 2 to 4 s each on 4 vCPUs, summing to 59 s.", "Our DFT code, r²SCAN+rVV10 single point, 6 runs (1 k-point): from 21 s (48 atoms) to 41 s (49 atoms, spin-polarised, charged cell) on 4 vCPUs (Intel Xeon), summing to 3.0 min.", "Our DFT code, r²SCAN+rVV10 single point with band energies (4 atoms, 315 k-points, bands at 4 k-points): 9 s on 4 vCPUs (Intel Xeon).", "Its runs, timed or not, include those on the perfect crystal, and any on an element, but not those behind its hull of competing phases."]}}